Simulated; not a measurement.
{"formula": "Ba2SrBi2", "space_group": "Cmc2_1", "property": "Seebeck coefficient against doping and temperature", "of": {"carriers": "electrons"}, "method": {"name": "Boltzmann equation at a constant relaxation time, on r²SCAN's bands with spin–orbit coupling and without rVV10", "program": "The DFT code and BoltzTraP2 26.3.1", "known_error": "In our tests on 18 doped crystals with gaps under 1 eV in r²SCAN, it missed 76 measured coefficients by 24 μV/K in the median, and nine in ten by under 100. Our checks add no k-points between the lines that a note describes, so a value can occasionally be off by several times what they show, above all where many bands cross near an edge, as in a supercell."}, "notes": ["Each mass is that of one parabolic band with as many electrons and the same conductivity or Seebeck coefficient. Those are of the electrons alone, and count the undoped crystal's own among them.", "The values without an axis are for grains of all orientations side by side.", "While one sign of carrier conducts, the coefficient depends on how the relaxation time changes with energy, and not on its length. The second set of values has scattering in proportion to the density of states, which in doped crystals missed measurements by more, nearly always falling short, and sometimes had the wrong sign.", "Doping only moves the Fermi level in the static crystal's bands, which is crude at 10²¹ per cm³. Phonon drag and polarons are left out, and whether the crystal can be so doped or so heated isn't calculated.", "The remaining notes are on the crystal's structure and ground state.", "Without spin–orbit coupling, the gap in r²SCAN+rVV10 of a compound of Pb, Bi or Po can be far wider than the real one, as it is in PbTe and Bi₂Te₃.", "With spin–orbit coupling a gap in r²SCAN+rVV10 is usually too narrow, so it needn't be nearer the real one than the gap without."], "caution": "Some of these results are doubtful; see the notes after them.", "structure": {"cell": {"a": 5.279, "b": 19.91, "c": 8.606}, "sites": [["Ba", "4a", 0, 0.0363, 0], ["Ba", "4a", 0, 0.2001, 0.3322], ["Sr", "4a", 0, 0.4014, 0.1591], ["Bi", "4a", 0, 0.1819, 0.7616], ["Bi", "4a", 0, 0.4365, 0.7822]], "relaxed_in": "r²SCAN+rVV10", "starting_structure": "a calculated one from the Alexandria database"}, "values": {"net_doping_per_cm3": [1e+18, 1e+19, 1e+20, 1e+21], "seebeck_coefficient_microvolt_per_K": {"300 K": [-375, -188, -61, -34], "600 K": [-473, -280, -120, -57], "900 K": [-421, -346, -175, -77]}, "seebeck_coefficient_with_scattering_by_density_of_states_microvolt_per_K": {"300 K": [-323, -139, -24, 39], "600 K": [-410, -216, -55, 50], "900 K": [-413, -269, -92, 39]}, "seebeck_coefficient_by_axis_microvolt_per_K": {"a": {"300 K": [-375, -188, -62, -24], "600 K": [-473, -280, -120, -40], "900 K": [-419, -343, -170, -56]}, "b": {"300 K": [-378, -191, -61, -19], "600 K": [-474, -280, -114, -48], "900 K": [-478, -340, -164, -76]}, "c": {"300 K": [-374, -188, -59, -58], "600 K": [-474, -281, -126, -92], "900 K": [-386, -360, -198, -114]}}, "conductivity_over_relaxation_time_1e18_per_ohm_m_s": {"300 K": [0.076, 0.74, 6.0, 29], "600 K": [0.066, 0.65, 5.5, 27], "900 K": [0.08, 0.54, 4.6, 24]}, "conductivity_over_relaxation_time_by_axis_1e18_per_ohm_m_s": {"a": {"300 K": [0.14, 1.4, 11, 50], "600 K": [0.12, 1.2, 10, 45], "900 K": [0.15, 0.98, 8.4, 39]}, "b": {"300 K": [0.039, 0.39, 3.2, 11], "600 K": [0.035, 0.34, 2.9, 11], "900 K": [0.039, 0.28, 2.4, 10]}, "c": {"300 K": [0.049, 0.47, 3.8, 28], "600 K": [0.042, 0.41, 3.5, 25], "900 K": [0.055, 0.35, 3.1, 22]}}, "undoped_seebeck_coefficient_microvolt_per_K": {"600 K": -297, "900 K": -272}, "undoped_seebeck_coefficient_with_scattering_by_density_of_states_microvolt_per_K": {"600 K": -555, "900 K": -400}, "undoped_seebeck_coefficient_by_axis_microvolt_per_K": {"a": {"600 K": -325, "900 K": -271}, "b": {"600 K": -616, "900 K": -449}, "c": {"600 K": -68, "900 K": -173}}, "undoped_conductivity_over_relaxation_time_1e18_per_ohm_m_s": {"600 K": 0.0024, "900 K": 0.05}, "undoped_conductivity_over_relaxation_time_by_axis_1e18_per_ohm_m_s": {"a": {"600 K": 0.0043, "900 K": 0.091}, "b": {"600 K": 0.00099, "900 K": 0.022}, "c": {"600 K": 0.0019, "900 K": 0.037}}, "undoped_carriers_of_each_sign_per_cm3": {"600 K": 2.5e+16, "900 K": 6.9e+17}, "fermi_level_above_the_conduction_band_bottom_eV": {"300 K": [-0.05, 0.02, 0.17, 0.46], "600 K": [-0.16, -0.03, 0.14, 0.43], "900 K": [-0.27, -0.11, 0.1, 0.4]}, "conductivity_mass_in_electron_masses": {"300 K": [0.37, 0.38, 0.47, 0.96], "600 K": [0.43, 0.44, 0.51, 1.0], "900 K": [0.52, 0.53, 0.61, 1.2]}, "seebeck_mass_in_electron_masses": {"300 K": [0.4, 0.4, 0.45, 1.1], "600 K": [0.43, 0.43, 0.48, 0.97], "900 K": [0.49, 0.5, 0.55, 0.89]}, "highest_power_factor_over_relaxation_time_1e10_W_per_m_K2_s": {"300 K": 3.4, "600 K": 9.0, "900 K": 16}, "doping_at_that_power_factor_per_cm3": {"300 K": 1e+21, "600 K": 8e+20, "900 K": 4e+20}, "seebeck_coefficient_at_that_power_factor_microvolt_per_K": {"300 K": -34, "600 K": -62, "900 K": -109}, "with_a_coefficient_of_at_least_100_microvolt_per_K": {"highest_power_factor_over_relaxation_time_1e10_W_per_m_K2_s": {"300 K": 2.8, "600 K": 7.9}, "doping_at_that_power_factor_per_cm3": {"300 K": 2e+19, "600 K": 9e+19}, "seebeck_coefficient_at_that_power_factor_microvolt_per_K": {"300 K": -138, "600 K": -124}}, "gap_of_these_bands_eV": 0.76}, "ground_state": {"method": "r²SCAN+rVV10", "program": "dft", "energy_above_hull_meV_per_atom": 34, "magnetic_order": "none"}, "notes_on_the_results": {"notes": ["The undoped crystal's own electrons and holes change the coefficient by 10 μV/K or more up to 10¹⁸ per cm³ at 900 K, and the second set's often at heavier doping and lower temperature too. Those values hang on the gap, and on giving electrons and holes the same relaxation time. r²SCAN usually makes a gap too narrow. HSE06 gives these bands a gap of 0.88 eV.", "The bands have a gap of 0.76 eV, against a gap of 1.09 eV without spin–orbit coupling.", "Within 0.3 eV of their bottom, the conduction bands have minima at the zone-boundary point k = (0, 1, 0) (one valley) and at Γ (one valley, 0.26 eV higher). Here k is in the reciprocal axes of the conventional cell. Valleys with a barrier of under 15 meV between them count as one. Where two bands cross, the interpolation can make the crossing look like a valley.", "The sums count the calculated bands' states within 1.2 eV of the band edges, with BoltzTraP2's limit on the Fermi function's argument (fd._FD_XMAX) set to 60. For the second set, our script finds the mean squared velocity at each energy in bins of 0.005 meV, on up to eight randomly shifted k-meshes.", "BoltzTraP2 interpolated the bands from 189 k-points that symmetry leaves distinct, and misses further points near the edges by about 3 meV. The crystal's lattice planes lie up to 10.0 Å apart, so each k-point near a band edge was put on a line of 16 across the zone, at right angles to those planes. As a check, the sums were repeated with lines of half as many, and with a Fourier series that is smoother from one line to the next, each time with other random shifts. That changes the given tables of Seebeck coefficients and conductivities by 5% or less, with a coefficient's size taken as at least 86 μV/K and at most 500.", "The undoped values hang on the gap, and the coefficient above all on the assumption that electrons and holes have the same relaxation time. At 600 K they hold only for a perfect crystal, since a real one's defects can outnumber so few carriers. At 300 K so few carriers cross the gap that they aren't given.", "The highest power factor is sought among the dopings of 10¹⁷ to 10²¹ per cm³ that give the coefficient the carriers' own sign, and leave the Fermi level within 0.5 eV of the gap. At 300 K it is still rising at one of those limits. At 300 and 600 K its coefficient is under 100 μV/K in size, so the carriers' own conduction of heat would leave a poor thermoelectric."]}, "run_times": {"this_property": ["r²SCAN single point, 2 runs (10 atoms): 18 s (24 k-points) and 30 s (120 k-points) on 4 vCPUs (AMD EPYC).", "r²SCAN single point with band energies (10 atoms, 24 k-points, bands at 49 k-points): 18 s on 16 vCPUs (AMD EPYC).", "r²SCAN single point with band energies (10 atoms, 24 k-points, bands at 8 k-points): 13 s on 4 vCPUs (AMD EPYC).", "r²SCAN+SOC single point with band energies, 3 runs (10 atoms, 24 k-points): from 19 s (bands at 13 k-points) to 49 s (bands at 45 k-points) on 16 vCPUs, summing to 96 s.", "r²SCAN+SOC single point with band energies (10 atoms, 24 k-points, bands at 137 k-points): 4.1 min on 16 vCPUs (Intel Xeon).", "BoltzTraP2, band interpolation and Boltzmann transport, 3 runs (10 atoms, 26 bands): from 15 s (110 irreducible k-points) to 18 s (189 irreducible k-points) on 4 vCPUs (Intel Xeon), summing to 50 s.", "BoltzTraP2, band interpolation and search for valleys (10 atoms, 26 bands, 58 irreducible k-points): 2 s on 4 vCPUs (Intel Xeon).", "Together these used 1.7 vCPU-hours."]}}